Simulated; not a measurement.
{"material": "amorphous SiO₂/largely crystalline HfO₂ with an oxide layer of 50% La and 50% Mg", "family": "dipole layers between amorphous silica and largely crystalline hafnia", "design": {"dopant": "La", "codopant": "Mg", "share": 50}, "added_cations_1e14_per_cm2": {"La": 3.63, "Mg": 3.63}, "method": "Learned potentials made this structure. NEP89 quenched the two films, and PET-MAD relaxed them, and then, with every mass set to 25 u, melted the middle of the stack at 5000 K, held it at 3200 K for 4.5 ps, cooled it to 1400 K in 9 ps and then to 100 K, and relaxed it. r²SCAN at 500 eV (PAW, Γ point, dipole correction) then relaxed it for up to 12 steps, towards 0.12 eV/Å. Atoms tagged 0 stayed where the potentials put them, and those tagged 2 moved as one body. The undoped stacks' and crystalline oxides' values were calculated beforehand in the DFT code, with the same PAW files. A threshold shift is the vacuum step of a blank, which is the same stack with a layer of HfO₂, less this stack's.", "check_against_measurements": "This method missed its check: for six elements, differences between mean shifts were 0.32 V off, where 0.25 was allowed and predicting no change gives 0.44. That supports a large change's direction, and not its size. The other quantities are unchecked.", "limits": "There is no silicon channel, gate metal or fixed charge, and the layer was put at the interface by hand. The potentials have no explicit long-range electrostatics. PET-MAD's energies favour large dipoles more than r²SCAN's do, so it probably exaggerates differences between layers. The slab's free faces can set its gap. The melt's height is fixed by an assumed volume for each oxide, which the added thickness mostly repeats.", "note": "This is one small glass. Its step scatters from glass to glass by 0.6 to 1.2 V, depending on the layer, so only the mean of many is a prediction. A state's shares are as the DFT code divides it among the atoms, and another division would give other shares.", "zero_of_the_shifts": "The blank only adds HfO₂ to HfO₂, which should shift nothing, yet its vacuum step lies 0.26 ± 0.05 V from that of the stack with no layer, for an unknown cause. So the zero of these shifts is unsure by about that much, and those from the blank were mostly more negative than the measured ones.", "threshold_shift_of_all_cells_V": {"mean": -0.512, "standard_error": 0.077, "cells": 128, "mean_from_the_stack_with_no_layer": -0.247}, "r2SCAN": {"vacuum_step_hafnia_less_silica_eV": -0.911, "slab_gap_eV": 4.053, "highest_filled_state_shares": {"O": 0.95, "Si": 0.0, "Hf": 0.05, "La": 0.0, "Mg": 0.0}, "lowest_empty_state_shares": {"O": 0.44, "Si": 0.02, "Hf": 0.1, "La": 0.4, "Mg": 0.05}, "threshold_shift_V": -0.93, "largest_force_left_eV_per_angstrom": 0.081, "dopants": {"La": {"effective_coordination_number": 5.21, "oxygen_bond_angstrom": 2.43, "share_of_its_oxygens_on_Si": 0.52, "share_of_its_oxygens_on_Hf": 0.62}, "Mg": {"effective_coordination_number": 3.87, "oxygen_bond_angstrom": 2.004, "share_of_its_oxygens_on_Si": 0.47, "share_of_its_oxygens_on_Hf": 0.59}}, "Si_O_Si_bridges": 41, "oxygens_on_one_Si": 14, "O_O_bonds": 0}, "structure_from_the_learned_potentials": {"cell_angstrom": [10.5, 10.5, 29.0], "elements": "O Si O Si O O Si Si O Si O Si O O O O Si O O O O Si Si O O O Si O O O O O Si O O O O Si O O O O Si O O Si Si Si O O O Si O O Si O O O O O O Si Si O O O O O Si Si Si Si O Hf O O Hf O O O Hf Hf O O O Hf O Hf O Hf O O Hf O O O O Hf O O O O O Hf Hf O O Hf Hf O O Hf Hf O Hf O O Hf O O O O O O O O Hf O Hf O Hf O O O O O O Hf O O O Hf Hf Hf La O O Mg O Mg O Mg O O O O La La O La Mg O", "tags": "001110000111110001010111100110010101011101101011111100110110000000000011112222222112121111212222121111112121222222222121111222211122121211112111111111111111111111", "positions_angstrom": [[10.264, 2.8, 5.487], [2.263, 7.018, 7.032], [3.49, 8.876, 12.574], [8.273, 6.494, 16.262], [1.721, 7.6, 10.984], [3.798, 2.827, 8.276], [10.419, 5.594, 7.527], [8.931, 3.667, 5.996], [3.517, 6.931, 6.028], [1.917, 8.736, 12.073], [5.031, 1.556, 10.127], [3.603, 2.234, 9.764], [9.458, 2.43, 15.1], [2.343, 1.275, 9.644], [2.628, 7.058, 8.612], [5.298, 7.05, 7.852], [6.586, 6.3, 8.444], [7.012, 6.87, 15.309], [7.691, 7.498, 8.51], [9.001, 6.847, 10.688], [1.378, 5.684, 6.848], [8.178, 2.272, 14.063], [4.721, 9.988, 12.608], [8.884, 2.856, 9.958], [10.172, 0.812, 10.328], [4.754, 1.205, 6.335], [3.985, 2.627, 6.672], [7.48, 0.494, 10.152], [8.158, 4.85, 16.295], [5.816, 10.239, 8.306], [1.142, 0.468, 6.117], [5.33, 9.715, 11.048], [9.658, 3.0, 8.557], [8.763, 9.724, 12.075], [2.437, 2.69, 6.124], [2.349, 4.371, 13.071], [10.167, 6.987, 8.304], [7.741, 5.957, 11.199], [4.141, 6.558, 10.777], [5.769, 9.167, 13.531], [7.506, 3.908, 5.21], [0.169, 9.977, 15.734], [5.931, 0.238, 9.856], [3.308, 9.922, 7.427], [0.417, 3.432, 11.55], [5.055, 7.336, 6.265], [8.894, 10.323, 10.612], [9.085, 7.633, 9.279], [6.7, 5.674, 9.958], [8.75, 2.235, 12.542], [9.27, 9.177, 9.534], [1.914, 4.086, 11.551], [1.452, 8.335, 6.523], [1.031, 9.946, 8.524], [2.692, 6.587, 10.16], [3.228, 3.138, 11.071], [5.306, 8.948, 6.041], [1.908, 5.18, 10.373], [6.951, 6.802, 12.331], [5.923, 6.235, 5.4], [10.247, 4.506, 8.709], [1.723, 9.815, 7.102], [6.281, 4.722, 5.971], [6.855, 5.044, 7.46], [4.933, 3.802, 6.043], [8.547, 2.899, 7.379], [9.44, 5.187, 6.306], [0.447, 2.175, 7.972], [0.943, 2.064, 6.402], [4.836, 10.209, 7.0], [1.14, 0.26, 9.914], [9.302, 3.3, 11.459], [4.017, 2.338, 19.045], [0.78, 8.136, 15.248], [0.684, 6.428, 23.727], [0.678, 8.87, 23.789], [9.433, 2.482, 23.366], [2.429, 6.477, 21.768], [4.179, 6.427, 23.725], [2.43, 1.23, 21.784], [2.429, 7.723, 23.357], [4.412, 3.622, 17.339], [7.754, 9.644, 16.457], [9.43, 9.202, 21.975], [5.908, 5.039, 18.053], [5.932, 2.482, 23.366], [3.907, 7.132, 18.517], [5.932, 1.426, 19.539], [0.945, 7.24, 18.758], [2.38, 5.916, 19.361], [5.927, 6.481, 21.768], [8.436, 4.636, 11.818], [0.683, 5.064, 22.25], [2.43, 3.948, 21.969], [7.681, 8.87, 23.79], [0.681, 3.626, 23.785], [7.674, 0.092, 20.03], [9.43, 7.726, 23.359], [7.694, 2.621, 19.824], [2.429, 10.02, 18.398], [9.238, 8.343, 19.619], [2.264, 7.19, 15.863], [6.211, 2.565, 17.665], [9.63, 6.409, 19.572], [4.18, 10.316, 22.266], [0.62, 0.102, 20.227], [9.433, 6.478, 21.772], [9.15, 0.623, 16.236], [7.682, 10.318, 22.269], [5.932, 3.952, 21.971], [7.682, 1.184, 23.743], [2.431, 2.48, 23.367], [0.68, 10.316, 22.267], [9.434, 3.948, 21.967], [7.684, 5.064, 22.248], [0.684, 1.183, 23.743], [4.179, 8.868, 23.787], [9.47, 1.38, 19.566], [4.182, 1.182, 23.742], [9.597, 4.766, 18.331], [4.164, 5.209, 20.191], [2.594, 4.584, 17.854], [9.027, 2.267, 17.642], [5.932, 9.206, 21.979], [7.684, 3.627, 23.781], [5.931, 1.234, 21.784], [5.93, 7.724, 23.357], [4.563, 8.888, 16.502], [7.786, 9.122, 18.488], [9.552, 10.388, 18.162], [4.18, 5.064, 22.25], [2.43, 9.202, 21.976], [7.65, 5.428, 19.996], [9.432, 1.229, 21.786], [0.708, 5.177, 20.214], [7.679, 6.429, 23.721], [5.868, 0.008, 18.113], [2.41, 1.134, 19.627], [8.25, 7.097, 17.761], [4.444, 0.912, 13.243], [4.18, 3.625, 23.783], [7.696, 3.949, 18.274], [4.295, 9.141, 18.456], [5.765, 6.289, 19.623], [5.553, 0.308, 15.725], [4.676, 4.924, 15.636], [7.739, 0.749, 14.562], [0.542, 9.161, 18.879], [9.601, 7.048, 15.445], [4.087, 6.871, 16.313], [4.276, 0.016, 20.156], [5.243, 7.588, 11.826], [0.974, 8.439, 13.336], [0.86, 2.262, 18.898], [6.842, 3.218, 14.196], [1.602, 10.103, 11.319], [0.414, 3.651, 17.019], [8.0, 8.599, 13.791], [6.105, 8.207, 19.242], [4.176, 3.242, 13.76], [6.58, 4.934, 15.108], [3.974, 2.29, 15.904]]}, "structure_after_r2SCAN": {"cell_angstrom": [10.5, 10.5, 29.0], "elements": "O Si O Si O O Si Si O Si O Si O O O O Si O O O O Si Si O O O Si O O O O O Si O O O O Si O O O O Si O O Si Si Si O O O Si O O Si O O O O O O Si Si O O O O O Si Si Si Si O Hf O O Hf O O O Hf Hf O O O Hf O Hf O Hf O O Hf O O O O Hf O O O O O Hf Hf O O Hf Hf O O Hf Hf O Hf O O Hf O O O O O O O O Hf O Hf O Hf O O O O O O Hf O O O Hf Hf Hf La O O Mg O Mg O Mg O O O O La La O La Mg O", "tags": "001110000111110001010111100110010101011101101011111100110110000000000011112222222112121111212222121111112121222222222121111222211122121211112111111111111111111111", "positions_angstrom": [[10.264, 2.8, 5.487], [2.263, 7.018, 7.032], [3.537, 8.827, 12.542], [8.416, 6.353, 16.178], [1.756, 7.539, 10.978], [3.798, 2.827, 8.276], [10.419, 5.594, 7.527], [8.931, 3.667, 5.996], [3.517, 6.931, 6.028], [1.962, 8.686, 12.047], [5.057, 1.547, 10.118], [3.626, 2.216, 9.758], [9.595, 2.312, 15.017], [2.37, 1.252, 9.646], [2.628, 7.058, 8.612], [5.298, 7.05, 7.852], [6.586, 6.3, 8.444], [7.133, 6.743, 15.26], [7.691, 7.498, 8.51], [8.998, 6.846, 10.686], [1.378, 5.684, 6.848], [8.279, 2.171, 14.024], [4.767, 9.941, 12.571], [8.896, 2.835, 9.951], [10.202, 0.797, 10.353], [4.754, 1.205, 6.335], [3.985, 2.627, 6.672], [7.503, 0.488, 10.152], [8.306, 4.714, 16.191], [5.816, 10.239, 8.306], [1.142, 0.468, 6.117], [5.355, 9.684, 11.009], [9.658, 3.0, 8.557], [8.786, 9.688, 12.065], [2.437, 2.69, 6.124], [2.394, 4.375, 13.04], [10.167, 6.987, 8.304], [7.765, 5.918, 11.188], [4.182, 6.514, 10.736], [5.826, 9.114, 13.475], [7.506, 3.908, 5.21], [0.331, 9.865, 15.668], [5.956, 0.23, 9.85], [3.308, 9.922, 7.427], [0.457, 3.406, 11.532], [5.055, 7.336, 6.265], [8.916, 10.313, 10.616], [9.088, 7.633, 9.278], [6.728, 5.643, 9.944], [8.805, 2.174, 12.491], [9.28, 9.175, 9.527], [1.95, 4.065, 11.531], [1.452, 8.335, 6.523], [1.031, 9.946, 8.524], [2.723, 6.546, 10.139], [3.261, 3.114, 11.067], [5.306, 8.948, 6.041], [1.947, 5.134, 10.33], [6.95, 6.719, 12.331], [5.923, 6.235, 5.4], [10.247, 4.506, 8.709], [1.723, 9.815, 7.102], [6.281, 4.722, 5.971], [6.855, 5.044, 7.46], [4.933, 3.802, 6.043], [8.547, 2.899, 7.379], [9.44, 5.187, 6.306], [0.447, 2.175, 7.972], [0.943, 2.064, 6.402], [4.836, 10.209, 7.0], [1.162, 0.242, 9.919], [9.344, 3.271, 11.442], [4.174, 2.203, 18.945], [0.912, 8.01, 15.195], [0.854, 6.291, 23.608], [0.849, 8.733, 23.669], [9.604, 2.345, 23.246], [2.6, 6.34, 21.649], [4.35, 6.29, 23.606], [2.601, 1.093, 21.665], [2.6, 7.586, 23.238], [4.556, 3.508, 17.274], [7.926, 9.491, 16.338], [9.6, 9.065, 21.856], [6.072, 4.906, 17.931], [6.103, 2.345, 23.247], [4.067, 7.0, 18.405], [6.097, 1.285, 19.435], [1.105, 7.107, 18.636], [2.54, 5.784, 19.252], [6.098, 6.344, 21.648], [8.485, 4.609, 11.809], [0.853, 4.927, 22.131], [2.601, 3.811, 21.85], [7.852, 8.733, 23.671], [0.852, 3.489, 23.666], [7.834, -0.052, 19.917], [9.601, 7.589, 23.239], [7.848, 2.482, 19.731], [2.594, 9.883, 18.286], [9.405, 8.212, 19.504], [2.418, 7.065, 15.744], [6.354, 2.423, 17.557], [9.793, 6.279, 19.465], [4.351, 10.179, 22.147], [0.786, -0.047, 20.112], [9.604, 6.341, 21.652], [9.307, 0.496, 16.151], [7.852, 10.181, 22.149], [6.103, 3.815, 21.852], [7.852, 1.047, 23.624], [2.602, 2.342, 23.247], [0.851, 10.179, 22.148], [9.605, 3.811, 21.848], [7.855, 4.927, 22.128], [0.855, 1.046, 23.624], [4.349, 8.731, 23.667], [9.629, 1.236, 19.466], [4.352, 1.045, 23.623], [9.752, 4.644, 18.212], [4.331, 5.071, 20.066], [2.729, 4.444, 17.75], [9.161, 2.13, 17.556], [6.102, 9.069, 21.86], [7.855, 3.49, 23.662], [6.102, 1.097, 21.665], [6.1, 7.587, 23.238], [4.701, 8.79, 16.391], [7.946, 8.974, 18.373], [9.698, 10.258, 18.056], [4.351, 4.927, 22.13], [2.6, 9.066, 21.856], [7.812, 5.281, 19.883], [9.602, 1.092, 21.666], [0.875, 5.048, 20.096], [7.85, 6.292, 23.602], [6.035, -0.132, 18.008], [2.572, 0.988, 19.515], [8.394, 6.95, 17.677], [4.503, 0.868, 13.198], [4.351, 3.488, 23.663], [7.858, 3.806, 18.178], [4.461, 9.005, 18.342], [5.933, 6.152, 19.505], [5.667, 0.27, 15.66], [4.793, 4.822, 15.54], [7.856, 0.646, 14.512], [0.701, 9.028, 18.761], [9.727, 6.929, 15.364], [4.243, 6.779, 16.193], [4.438, -0.125, 20.041], [5.263, 7.538, 11.826], [1.013, 8.378, 13.298], [1.016, 2.103, 18.788], [6.931, 3.085, 14.18], [1.643, 10.054, 11.3], [0.56, 3.506, 16.904], [8.065, 8.508, 13.78], [6.265, 8.066, 19.126], [4.223, 3.205, 13.713], [6.702, 4.819, 15.045], [4.082, 2.202, 15.839]]}, "run_times": ["melt and quench of 2 cells with the learned potential PET-MAD, 64 runs (162 atoms): 2,331 to 4,431 s each on 4 vCPUs (AMD EPYC, Intel Xeon).", "r²SCAN relaxation, 128 runs (162 atoms): 132 to 919 s each on 16 vCPUs (AMD EPYC, Intel Xeon).", "HSE06 single point, 4 runs (162 atoms): 407 to 680 s each on 16 vCPUs (AMD EPYC, Intel Xeon)."]}